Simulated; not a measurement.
{"formula": "Ca2Co3O8", "space_group": "P6_3mc", "property": "magnetic ordering temperature, exchange couplings and magnons", "method": {"name": "r²SCAN+U (U = 2.3 eV on Co) fit to collinear orders' energies, with a classical Monte Carlo", "program": "The DFT code and UppASD 6.0.2", "known_error": "On oxides and fluorides with a U it was mostly too low, and came within a quarter of the measured ordering temperature for 7 of 9 in our first test but only 1 of 11 in a second, where it gave 0.1 to 2 times the measured one, and it was far too high for a ferromagnetic iodide."}, "notes": ["These values belong to the calculated collinear order, which may well not be the real one, and another order would have others.", "The couplings are from the energies of collinear orders, with the relaxed crystal held. 12 runs were made, in cells of up to 52 atoms. The k-meshes have 16 to 48 points.", "The Curie–Weiss temperature is much rougher than an ordering temperature, and can have the wrong sign where couplings compete.", "A coupling's neighbours are the number of such pairs that an atom of its first site has, on average.", "With the same couplings, quantum spins S would have mean-field and Curie–Weiss temperatures (S + 1)/S times as large as these classical ones.", "With a U the couplings and magnons may still be too strong. Classical spins order too low, which can hide that in the temperature.", "The remaining notes are on the crystal's structure and ground state.", "In our tests on oxides, the gap in r²SCAN with a U missed measured ones by 0.5 eV on average, and was about as often too wide as too narrow.", "r²SCAN+U can choose the wrong magnetic order, or give one to a crystal that really has none."], "caution": "The crystal's structure or ground state is in some doubt; see the notes after the results.", "values": {"curie_temperature_K": 21, "mean_field_temperature_K": 91, "curie_weiss_temperature_K": 91, "model_keeps_the_order": true, "magnon_bandwidth_meV": 75, "spin_wave_stiffness_meV_Å2": 19, "exchange_stiffness_pJ_per_m": 0.15, "mean_spins_with_what_they_induce_μB": {"Co": 1.0}, "chief_couplings": [{"pair": "Co–Co", "distance_Å": 2.84, "neighbours": 2, "J_meV": 10.1}, {"pair": "Co–Co", "distance_Å": 2.92, "neighbours": 2, "J_meV": 3.0}, {"pair": "Co–Co", "distance_Å": 4.99, "neighbours": 4, "J_meV": -0.44}, {"pair": "Co–Co", "distance_Å": 5.77, "neighbours": 4, "J_meV": -0.34}, {"pair": "Co–Co", "distance_Å": 6.17, "neighbours": 2, "J_meV": 0.13}]}, "structure": {"cell": {"a": 5.766, "c": 10.441}, "sites": [["Ca", "2b", "1/3", "2/3", 0], ["Ca", "2b", "1/3", "2/3", 0.4146], ["Co", "6c", 0.1644, 0.8356, 0.6922], ["O", "2a", 0, 0, 0.0962], ["O", "2b", "1/3", "2/3", 0.7872], ["O", "6c", 0.1516, 0.8484, 0.2808], ["O", "6c", 0.4786, 0.5214, 0.5956]], "relaxed_in": "r²SCAN+U (U = 2.3 eV on Co)", "starting_structure": "a calculated one from the Alexandria database"}, "ground_state": {"method": "r²SCAN+U", "program": "dft", "energy_above_hull_meV_per_atom": 134, "magnetic_order": "ferromagnetic", "kind_of_order_is_decided_in_this_method": false}, "notes_on_the_results": {"notes": ["They are fitted to E = −Σ J e·e over pairs of unit vectors, so a positive J favours parallel spins. There are 7 couplings, out to 6.2 Å, which take in those of longer bonds. Of the couplings, 2 are too small to tell from none, and taken as none. The fit misses the energies by 0.07 meV per spin, where those energies span 17 meV per spin.", "All of one atom's couplings add up to: Co +23.5 meV.", "In the model this order is stable against every small turn, so no spiral, canting or other order lies lower.", "The magnons are from linear spin-wave theory without anisotropy. Their stiffness is the geometric mean of three principal values that run from 7.3 to 31 meV Å².", "The remaining notes are on the crystal's structure and ground state.", "Another structure of this formula, one from the Materials Project in space group P-1, lies 94 meV per atom below the crystal.", "The magnetic order is undecided, since the lowest states are too close to rank with confidence."]}, "run_times": {"this_property": ["r²SCAN+U single point, 9 runs (spin-polarised): from 11 s (26 atoms, 48 k-points) to 77 s (52 atoms, 16 k-points) on 16 vCPUs, summing to 5.1 min.", "r²SCAN+U single point, 3 runs (26 atoms, 48 k-points, spin-polarised): 54 to 98 s each on 4 vCPUs (Intel Xeon), summing to 3.6 min.", "UppASD, classical Heisenberg Monte Carlo temperature scan with the model's ground state and spin waves (6 spins and 42 couplings per cell, supercells of some thousands of spins): 29 s on 16 vCPUs (AMD EPYC).", "Together these used 1.7 vCPU-hours."]}}